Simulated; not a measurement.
{"formula": "ScCo3Si2", "space_group": "P6/mmm", "property": "surface energy and work function", "of": {"face": "(0 0 0 1)", "terminations": ["3 Co, with ScSi2 at 1.75 Å beneath it as cut", "ScSi2, with 3 Co at 1.75 Å beneath it as cut"]}, "method": {"name": "r²SCAN on a slab", "program": "dft", "known_error": "In our r²SCAN tests, work functions were 0.2 eV too low on average and up to 0.7 (37 faces of 16 crystals), and five elements' mean surface energies within 21% of measurement; compounds' are untested."}, "notes": ["The slab has no spin, so any moment that Co would take up at the face is left out.", "The surface stress is rough: in our test on one face of a metal, it went from 0.8 to 1.9 N/m with the mesh and the thickness.", "The cut breaks 27.8 Co–Si (2.27 Å), 27.8 Sc–Co (3.05 Å) and 4.6 Sc–Sc (3.50 Å) bonds per nm², for the two new faces together.", "The slab's two sides differ, so its energy and stress are their means, and any pair of numbers is in the order of the terminations.", "The slab is bare and stoichiometric. A learned potential (PET-OMat) chose its cut and starting positions, from which r²SCAN relaxed it, with its middle held. A reconstruction may have been missed, and no other thickness was tried.", "The remaining notes are on the crystal's structure and ground state.", "r²SCAN puts the magnetic metals Cr, Fe and Co too low in energy beside many of their compounds, so one that has been made can seem unstable, most of all where that element is among its competing phases."], "values": {"mean_surface_energy_J_per_m2": 2.86, "work_function_eV": [4.64, 4.65], "mean_tensile_surface_stress_averaged_over_directions_N_per_m": 2.4, "outer_atoms_move_out_from_slab_middle_A": [{"Co": -0.07}, {"Sc": -0.36, "Si": 0.08}]}, "structure": {"cell": {"a": 4.992, "c": 3.496}, "sites": [["Sc", "1a", 0, 0, 0], ["Co", "3g", 0.5, 0, 0.5], ["Si", "2c", "1/3", "2/3", 0]], "relaxed_in": "r²SCAN", "starting_structure": "a calculated one from the Open Quantum Materials Database", "slab": {"atoms": 24, "thickness_A": 14.0, "surface_cell": {"a": 4.99, "b": 4.99, "gamma": 120.0}}}, "ground_state": {"method": "r²SCAN", "program": "dft", "energy_above_hull_meV_per_atom": 32, "magnetic_order": "none"}, "notes_on_the_results": {"notes": ["Another cut of this face gives 2.91 J/m²."]}, "run_times": {"this_property": ["The learned potential PET-OMat, first guess at the structure, which DFT may not use (6 atoms): 10 s on 4 vCPUs (AMD EPYC).", "The learned potential PET-OMat, screening and relaxations of candidate slabs, 3 runs (at most 112 atoms): from 69 s (1 face) to 3.9 min (11 faces) on 16 vCPUs (AMD EPYC), summing to 6.3 min.", "r²SCAN relaxation in a fixed cell, 2 runs (cell with vacuum): 2.5 min (24 atoms, 88 k-points, 4 steps) and 4.1 min (36 atoms, 36 k-points, 7 steps) on 4 vCPUs (Intel Xeon 6975P-C).", "r²SCAN relaxation in a fixed cell, 3 runs (cell with vacuum): from 29 s (24 atoms, 64 k-points, 5 steps) to 3.8 min (48 atoms, 40 k-points, 6 steps) on 16 vCPUs, summing to 5.7 min.", "r²SCAN single point, 6 runs: from 25 s (6 atoms, 2,299 k-points) to 2.8 min (24 atoms, 176 k-points, cell with vacuum) on 4 vCPUs, summing to 8.0 min.", "r²SCAN single point, 4 runs: from 28 s (12 atoms, 1,463 k-points) to 2.7 min (72 atoms, 45 k-points, cell with vacuum) on 16 vCPUs, summing to 6.1 min.", "Together these used 5.8 vCPU-hours.", "These runs were for 5 cuts of its faces together."]}}